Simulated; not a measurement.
{"formula": "FePt", "space_group": "P4/mmm", "property": "relaxed structure and ground state", "method": {"name": "BEEF-vdW", "program": "VASP 6.6.1", "in_general": "The crystal is relaxed with density functional theory in VASP, a plane-wave PAW code, using BEEF-vdW, a nonlocal van der Waals functional that was trained on molecules, solids and surfaces, with spin. DFT starts from a learned potential's guess (PET-MAD or PET-OMat) where that lies near the starting structure, and from the starting structure too where the guess goes far. A few collinear magnetic orders are tried wherever a moment survives, and the relaxation keeps the starting symmetry unless such an order lowers it. All this is at 0 K, for perfectly ordered crystals, without zero-point energy, spin–orbit coupling or a Hubbard U. VASP gives the energies, forces and stresses, and our own optimiser moves the atoms and the cell, with the stress corrected for the finite cutoff."}, "structure": {"cell": {"a": 2.754, "c": 3.776}, "sites": [["Fe", "1a", 0, 0, 0], ["Pt", "1d", 0.5, 0.5, 0.5]], "relaxed_in": "BEEF-vdW", "starting_structure": "a measured one from the Crystallography Open Database", "before_relaxation": {"space_group": "P4/mmm", "cell": {"a": 2.722, "c": 3.7}, "sites": [["Fe", "1a", 0, 0, 0], ["Pt", "1d", 0.5, 0.5, 0.5]]}}, "values": {"volume_Å3_per_atom": 14.32, "density_g_per_cm3": 14.55, "formation_energy_eV_per_atom": -0.245, "band_gap_eV": 0.0, "magnetic_order": "ferromagnetic", "net_spin_moment_μB_per_formula_unit": 3.38, "largest_atomic_spin_moment_μB": 3.07}, "measured": ["Measured at an unlisted temperature: a = 2.722 Å and c = 3.700 Å (Yuasa et al., Journal of the Physical Society of Japan 63, 3129, 1994; COD 1540807). The relaxed volume is 4.5% larger."], "notes_on_the_results": {"notes": ["Relaxed FePt: space group P4/mmm, 2 atoms in the primitive cell, 14.32 Å³ per atom, 14.55 g/cm³", "Neighbours: Fe has 8 Pt at 2.71 Å and 4 Fe at 2.75 Å [cuboctahedron]. Pt has 8 Fe at 2.71 Å and 4 Pt at 2.75 Å [cuboctahedron].", "Formation energy: −0.245 eV per atom, from ferromagnetic bcc Fe (space group Im-3m) and fcc Pt (space group Fm-3m, ferromagnetic in BEEF-vdW, unlike the real metal).", "Magnetism: ferromagnetic, with a net moment of 3.38 μB per formula unit (μ₀M = 1.374 T). The moments within atomic spheres, whose radii are about 0.4 of each atom's shortest bond and so grow with it, are Fe 3.07, Pt 0.41 μB.", "This is the lowest state found from ten collinear starts. On the structure relaxed from parallel spins, rougher runs with fewer k-points give the states these energies in meV per Fe, by the share of Fe–Fe pairs that are opposed: parallel, 0; none at 2.76 Å, half at 3.77 Å and none at 3.90 Å, +17.2; none at 2.76 Å, all at 3.77 Å and none at 3.90 Å, +26; half at 2.76 Å, none at 3.77 Å and all at 3.90 Å, +52; all at 2.76 Å, all at 3.77 Å and none at 3.90 Å, +100. With each relaxed and with the full k-points, the best other state of short period lies 21 meV per Fe higher. An order that turns over less often, as with two layers up and two down, or unevenly, as with one spin in four, lies closer to parallel spins, at +15.3 meV per Fe with the full k-points, but isn't counted as the best other state. The list leaves out further states, from +136 up.", "Band gap (BEEF-vdW): none, so it is a metal. The density of states at the Fermi level, averaged over about 0.1 eV, is 0.70 per eV per atom. Its spin polarisation is 48%, in favour of the minority spin."]}, "run_times": {"this_calculation": ["VASP, BEEF-vdW single point, 17 runs: from 17 s (2 atoms, 150 k-points, spin-polarised, light settings) to 7.8 min (8 atoms, 968 k-points, spin-polarised) on 16 vCPUs, summing to 25 min.", "The learned potential PET-OMat, finite-difference Hessian to precondition DFT's relaxation, 7 runs: from 9 s (2 atoms) to 11 s (4 atoms) on 4 vCPUs (AMD EPYC), summing to 70 s.", "VASP, BEEF-vdW relaxation, 7 runs (spin-polarised): from 2.5 min (2 atoms, 1,600 k-points, 3 steps) to 20 min (8 atoms, 968 k-points, 3 steps) on 16 vCPUs, summing to 54 min.", "VASP, BEEF-vdW single point with band energies (2 atoms, 3,872 k-points, bands at 333 k-points, spin-polarised): 2.1 min on 16 vCPUs (AMD EPYC).", "Together these used 22 vCPU-hours."]}}